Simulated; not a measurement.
{"formula": "Ba2RhOF6", "space_group": "Cc", "property": "piezoelectric response", "method": {"name": "r²SCAN, from the Berry phases and stresses of strained cells, the Born charges and the vibrations at Γ, at 0 K, with those charges from Berry phases, and with the electronic permittivity in PBEsol, in its magnetic order", "program": "dft", "known_error": "In our tests of r²SCAN on three crystals like wurtzite, d₃₃ was 2 to 20% from the measured one, and a soft crystal's coefficients, or those whose electrons' and atoms' parts largely cancel, can be much further off; none of those tests was on a magnet."}, "notes": ["The coefficients are the independent ones of one domain, in Voigt's notation, with x along a and y in the plane of a and b. e is for a held strain, and d for a free crystal. Both change sign in the inverted crystal.", "The remaining notes are on the crystal's structure and ground state.", "r²SCAN can choose the wrong magnetic order, or give one to a crystal that really has none."], "caution": "The crystal's structure or ground state is in some doubt; see the notes after the results.", "structure": {"cell": {"a": 11.445, "b": 9.377, "c": 7.035, "beta": 125.48}, "sites": [["Ba", "4a", 0, 0.1208, 0], ["Ba", "4a", 0.2022, 0.3291, 0.6559], ["Rh", "4a", 0.3762, 0.003, 0.5402], ["O", "4a", 0.368, 0.0738, 0.783], ["F", "4a", 0.0026, 0.1479, 0.3754], ["F", "4a", 0.0635, 0.4082, 0.1753], ["F", "4a", 0.1863, 0.089, 0.8893], ["F", "4a", 0.2796, 0.185, 0.3779], ["F", "4a", 0.318, 0.4619, 0.0504], ["F", "4a", 0.4762, 0.1721, 0.2089]], "relaxed_in": "r²SCAN", "starting_structure": "a guess, made by putting other elements into another crystal's structure, and relaxing or resizing it with learned potentials"}, "values": {"largest_longitudinal_e_C_per_m2": null, "largest_longitudinal_d_pC_per_N": null, "largest_shear_d_pC_per_N": null, "size_of_hydrostatic_d_pC_per_N": null, "largest_longitudinal_g_mV_m_per_N": null, "largest_thickness_coupling_k2_percent": null, "largest_shear_thickness_coupling_k2_percent": null, "largest_clamped_film_e31f_C_per_m2": null, "largest_harvesting_figure_GPa": null, "e_C_per_m2": null, "d_pC_per_N": null}, "ground_state": {"method": "r²SCAN", "program": "dft", "energy_above_hull_meV_per_atom": 3, "magnetic_order": "antiferromagnetic"}, "notes_on_the_results": {"notes": ["Perturbation theory here doesn't take r²SCAN with spin, so the electronic permittivity, on which k² and g rest in part, is PBEsol's. HSE06 gave no electronic permittivity. The response to a field didn't converge with the k-points of our usual mesh, and no finer one was run. So PBEsol stood in for HSE06. In our tests PBEsol+U's value was 8 to 34% above HSE06's in seven magnets, and 81% in one with a narrow gap, so it doesn't compare well with another crystal's in HSE06.", "The numbers that follow are only as calculated, and are too unsure to count as results. In PBEsol the gap is only 0.09 eV, under our limit of 0.1 eV, below which the response to a field may not be converged. The response to a field didn't converge with the k-points. The DFT code puts the error of ε∞ at 7.4.", "Piezoelectric stress coefficients, with x along a and y in the plane of a and b: e₁₁ = 0.06, e₁₂ = 0.15, e₁₃ = −0.17, e₁₅ = −0.09, e₂₄ = −0.05, e₂₆ = −0.01, e₃₁ = −0.03, e₃₂ = −0.22, e₃₃ = 0.23 and e₃₅ = −0.06 C/m².", "Elastic constants, with the atoms free and no field: C₁₁ = 103, C₁₂ = 45.0, C₁₃ = 45.7, C₂₂ = 97.3, C₂₃ = 51.4, C₃₃ = 124, C₄₄ = 32.7, C₅₅ = 35.1, C₆₆ = 29.7, C₁₅ = −15.5, C₂₅ = 3.2, C₃₅ = −16.4 and C₄₆ = 2.5 GPa.", "The longitudinal e is largest in size along (x, y, z) = (−0.22, 0.00, 0.97), at +0.26 C/m². Of that, −0.03 comes from the electrons with the atoms held, and +0.29 from the atoms' shifts, to which the vibration at 431 cm⁻¹ (89% O and 11% F, by kinetic energy) gives +0.22.", "A plate's most nearly longitudinal thickness vibration has a coupling k² of up to 0.1%, with the plate's normal along (x, y, z) = (0.80, 0.00, 0.60). Along it, the static permittivity with the cell held is 9.6, and the stiffness against stretching is 81 GPa. A shear thickness vibration's k² is up to 0.3%, with the normal along (x, y, z) = (0.92, 0.00, 0.39). Its motion is along (x, y, z) = (−0.26, 0.00, 0.96), with an e of 0.12 C/m² in size and a stiffness at zero field of 33.2 GPa. The static permittivity along that normal is 13.8.", "In a film that its substrate holds in the plane, the transverse coefficient e₃₁,f, which is the charge on its faces for a stretch in the plane, is up to 0.36 C/m² in size, with the film's normal along (x, y, z) = (−0.36, 0.00, 0.93). With that normal, e₃₁,f is −0.36 C/m² for a stretch along (x, y, z) = (0.00, 1.00, 0.00), against −0.09 for one across that. Of the −0.36, −0.38 comes from the electrons with the atoms held, and +0.02 from the atoms' shifts. The harvesting figure e₃₁,f²/ε is up to 0.33 GPa, with the normal along (x, y, z) = (0.77, 0.00, 0.64), where e₃₁,f is 0.17 C/m² in size and the film's relative permittivity is 10.2.", "In size, the largest longitudinal d is 3.8 pC/N, along (x, y, z) = (−0.15, 0.00, 0.99). The largest voltage coefficient g of a plate with electrodes on its faces, which is d over the free crystal's permittivity, both along its normal, is 23.4 mV m/N, along (x, y, z) = (0.83, 0.00, 0.56). The largest shear coefficient of any cut is 10.3 pC/N in size, with the field along (x, y, z) = (−0.87, 0.00, 0.50), and the shear in the plane normal to the field. The hydrostatic coefficient, which is the polarisation that an equal pressure on all sides gives, is 0.6 pC/N in size.", "A comparison in PBEsol, on the crystal relaxed again, gave no result. In PBEsol the crystal has no gap, so it screens a steady field completely. That relaxation, and any run in PBEsol with phonons or Berry phases, count in this record's times, but not in its values.", "The remaining notes are on the crystal's structure and ground state.", "In r²SCAN, a gap as narrow as this crystal's is often half the real one, or less."]}, "run_times": {"this_property": ["r²SCAN finite-difference Γ-point phonons with their ground state (20 atoms, 140 k-points, spin-polarised): 1.8 h on 16 vCPUs (AMD EPYC).", "r²SCAN single point with Berry-phase polarisation, 70 runs (20 atoms, spin-polarised): from 27 s (150 k-points) to 3.6 min (252 k-points) on 16 vCPUs, summing to 70 min.", "HSE06 single point (20 atoms, 3×3×3 k-mesh, spin-polarised): 2.1 min on 16 vCPUs (Intel Xeon).", "HSE06 DFPT permittivity and Born charges with their ground state (20 atoms, 3×3×3 k-mesh, spin-polarised): 65 min on 32 vCPUs (Intel Xeon).", "PBEsol single point (20 atoms, 32 k-points, spin-polarised): 21 s on 4 vCPUs (AMD EPYC).", "PBEsol single point, 3 runs (20 atoms, spin-polarised): from 34 s (140 k-points) to 1.7 min (320 k-points) on 16 vCPUs, summing to 3.4 min.", "PBEsol single point with band energies, 10 runs (20 atoms, spin-polarised): from 25 s (140 k-points, bands at 15 k-points) to 4.1 min (320 k-points, bands at 402 k-points) on 16 vCPUs, summing to 16 min.", "PBEsol DFPT permittivity and Born charges with their ground state, 2 runs (20 atoms, spin-polarised): 8.7 min (140 k-points, 640-point k-mesh for the field's response in a reduced basis) and 27 min (540 k-points, 1,400-point k-mesh for the field's response in a reduced basis) on 32 vCPUs.", "PBEsol relaxation (20 atoms, 60 k-points, spin-polarised, 6 steps): 49 s on 16 vCPUs (Intel Xeon).", "Together these used 107 vCPU-hours."]}}